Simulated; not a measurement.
{"formula": "MgHgS2", "space_group": "P3m1", "property": "electronic permittivity and Born charges", "method": {"name": "HSE06 perturbation theory, with the ions held, on the structure from r²SCAN", "program": "dft", "known_error": "In our tests of HSE06 on 19 crystals without moments, the electronic permittivity was typically 2% from the measured one, and at worst 35% too low."}, "notes": ["Those differ slightly, which adds to the error of any difference between the runs, and can by itself fail a check.", "The indices and the reflectance, at normal incidence, hold well below the gap and above the vibrations, and the polarisability is by Clausius and Mossotti's relation. A single permittivity is a mean over directions, and the single index and the reflectance follow from the mean electronic permittivity. The principal indices are listed lowest first, and the birefringence is their spread.", "Tensors have x along a and y in the plane of a and b, and a Born tensor is that of the atom at its site's listed position, with a row for each direction of the field. An element's sites are numbered in the structure's order.", "The structure's stability wasn't tested in HSE06.", "The values leave out spin–orbit coupling."], "caution": "Some of these results are doubtful; see the notes after them.", "structure": {"cell": {"a": 4.108, "c": 6.66}, "sites": [["Mg", "1a", 0, 0, 0], ["Hg", "1b", "1/3", "2/3", 0.4892], ["S", "1a", 0, 0, 0.6309], ["S", "1b", "1/3", "2/3", 0.105]], "relaxed_in": "r²SCAN", "starting_structure": "a calculated one from the Open Quantum Materials Database"}, "values": {"electronic_permittivity": 5.33, "refractive_index": 2.31, "principal_refractive_indices": [2.269, 2.327, 2.327], "birefringence": 0.058, "reflectance_below_the_gap": 0.156, "electronic_polarisability_Å3_per_formula_unit": 13.7, "electronic_permittivity_tensor": [[5.42, 0, 0], [0, 5.42, 0], [0, 0, 5.15]], "born_charges_e": [{"site": "Mg", "mean": 1.99, "tensor": [[1.84, 0, 0], [0, 1.84, 0], [0, 0, 2.3]]}, {"site": "Hg", "mean": 2.49, "tensor": [[2.62, 0, 0], [0, 2.62, 0], [0, 0, 2.22]]}, {"site": "S1", "mean": -2.47, "tensor": [[-2.58, 0, 0], [0, -2.58, 0], [0, 0, -2.27]]}, {"site": "S2", "mean": -2.01, "tensor": [[-1.89, 0, 0], [0, -1.89, 0], [0, 0, -2.25]]}]}, "ground_state": {"method": "r²SCAN", "program": "dft", "energy_above_hull_meV_per_atom": 40, "magnetic_order": "none"}, "notes_on_the_results": {"notes": ["The field's k-mesh was a little too coarse. So HSE06's response is corrected by two thirds of the change that r²SCAN shows from that mesh to a converged one, since HSE06's electronic permittivity changed by about that share in our tests. Uncorrected, the mean electronic permittivity is 5.20.", "Where the gap without exact exchange is narrow or closed, as it is here, HSE06's electronic permittivity can be far off.", "The remaining notes are on the crystal's structure and ground state.", "Another structure of this formula, one from Alexandria in space group Pna2_1, lies 5 meV per atom below the crystal.", "Without spin–orbit coupling, a narrow gap in r²SCAN of a compound of Sb, Te, Hg or Tl can be too wide as well as too narrow."]}, "run_times": {"this_property": ["HSE06 single point (4 atoms, 108 k-points): 8 s on 16 vCPUs (AMD EPYC).", "HSE06 DFPT permittivity and Born charges with their ground state (4 atoms, 108 k-points): 2.5 min on 16 vCPUs (AMD EPYC).", "r²SCAN DFPT permittivity and Born charges with their ground state (4 atoms, 108 k-points): 20 s on 4 vCPUs (AMD EPYC).", "r²SCAN DFPT permittivity and Born charges with their ground state (4 atoms, 288 k-points, 1,125-point k-mesh for the density and further k-points of its own for the field's response): 47 s on 4 vCPUs (AMD EPYC).", "Together these used 47 vCPU-minutes."]}}